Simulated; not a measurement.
{"formula": "Ba4SrO5", "space_group": "I4/m", "property": "point defect", "of": {"defect": "F on O's site", "site": ["O", "2b", 0, 0, 0.5]}, "method": {"name": "r²SCAN supercell at one k-point, searched from several starting structures in PBEsol, relaxed in VASP, given its energies by single points in our DFT code, corrected for its size, and set against HSE06's band edges", "program": "VASP 6.6.1 for the supercells' structures, with our DFT code for their energies, our DFT code for the band edges and the permittivity, and pydefect 0.10.1 for the correction", "known_error": "Twenty donors' levels were 0.15 eV from measured ones on average, but the seven deeper than 0.1 eV were 0.4 off and the worst 1.4; formation energies were 0.5 eV off for Schottky and Frenkel pairs, nearly all in halides, and a like calculation of neutral oxygen vacancies was 0.8 eV off. All those tests but the oxygen vacancies' had VASP's energies for the supercells, and not our DFT code's. The cells weren't relaxed again in our DFT code, which would usually change the energies only slightly."}, "notes": ["Charges from +1 to −1 were calculated, in a supercell of 50 atoms whose images lie 10.2 Å apart. There, at one mean-value k-point, away from Γ, VASP relaxed nine defect structures with PBEsol, and then, with r²SCAN, the best at each charge that the defect held. A relaxation stops, often at its first step in the second functional, once it is predicted to gain under 4 meV more in the first or 8 meV in the second, and that gain is counted. One that runs out of steps may have up to 50 meV left. The size correction (after Kumagai and Oba) uses a static permittivity of 44 to 67 by axis. Of two sites it is on the one that is lowest at a charge of +1, by 0.00 eV in PBEsol. Its other charges were started only there, and on another site its levels may differ.", "The remaining notes are on the crystal's structure and ground state.", "The gap in r²SCAN is typically 20 to 30% too narrow, by our tests."], "caution": "Some of these results are doubtful; see the notes after them.", "structure": {"cell": {"a": 8.648, "c": 5.472}, "sites": [["Ba", "8h", 0.2024, 0.3985, 0], ["Sr", "2a", 0, 0, 0], ["O", "2b", 0, 0, 0.5], ["O", "8h", 0.0953, 0.7137, 0]], "relaxed_in": "r²SCAN", "starting_structure": "a calculated one from the Alexandria database"}, "values": {"host_band_gap_eV": 3.49, "stable_charges": [1, 0], "further_charges_may_be_stable": true, "transition_levels": [{"charges": "+1/0", "above_valence_band_eV": 3.49, "below_conduction_band_eV": 0.0, "kind": "shallow donor"}], "formation_energy_with_fermi_level_at_valence_band_top_eV": {"+1": -3.1, "0": 0.39}, "formation_energy_with_fermi_level_in_mid_gap_eV": -1.36, "growth_for_these_energies": {"favours_the_defect": "most", "chemical_potentials_from_elements_at_0_K_eV": {"F": -6.25, "O": -5.46}, "in_equilibrium_with": ["the phases into which the crystal would decompose, in its place", "solid SrO from the Materials Project", "solid BaF₂ from the Materials Project", "solid Ba₂O from our own calculations"]}}, "ground_state": {"method": "r²SCAN", "program": "our DFT code", "energy_above_hull_meV_per_atom": 15, "magnetic_order": "none"}, "notes_on_the_results": {"notes": ["Aligned by the mean electrostatic potential, HSE06's valence-band top lies 0.73 eV below r²SCAN's, and its conduction-band bottom 0.29 eV above r²SCAN's, whose gap is 2.47 eV with the supercell's settings. Unless it is said below, a deep level stays put while those edges move, so its depth changes by that edge's shift.", "The formation energies and levels are from single points in our DFT code with r²SCAN, at the same k-point, on the structures that VASP relaxed: the perfect cell's and the defect's at a charge of +1. The elements' energies are our DFT code's too, as the chemical potentials are. The structures, the spins, the orbitals that decide which states count and the band masses are VASP's. So are r²SCAN's own gap and band edges above.", "The level (+1/0) is shallow: no deeper state of its electron was found by a search that began in PBEsol, and a hydrogen-like model with a calculated band mass of 0.49 free-electron masses binds it by under 0.01 eV.", "At a charge of +1, it has 4 Ba at 2.80 Å and 2 Sr at 2.84 to 2.89 Å, where O had 4 Ba at 2.72 Å and 2 Sr at 2.74 Å.", "These energies put the crystal 15 meV per atom above its competing phases of other formulas, which is within the functional's error, so it is taken as level with them, which narrows the chemical potentials' range or fixes them.", "At a charge of −1 the extra electrons spread widely from each of the search's usual starting structures that settled in PBEsol, whose conduction band lies too low. So four distorted starting structures were relaxed again at a k-point where that band lies 0.63 eV higher. None gave a settled structure with those electrons localised in the gap. A DX centre isn't ruled out.", "F₂ and O₂ are taken as no richer than at 1000 K and 1 bar, and all else is at 0 K. With the Fermi level less than 3.10 eV above the valence-band top its energy is below zero, so it would form until it had pushed the Fermi level back.", "Only the nearest neighbours are listed, so longer bonds may be left out. HSE06 often makes so wide a gap too narrow, by a few tenths of an eV or, in the widest, by over 2 eV, so levels may lie further from one edge or both than is given, and one just inside the true gap may be missed. The edges' error also passes into the formation energies of charged states, and of those with a shallow or localised carrier."]}, "run_times": {"this_property": ["Our DFT code, r²SCAN single point, 3 runs: from 5 s (10 atoms, 45 k-points) to 25 s (50 atoms, 1 k-point, charged cell) on 4 vCPUs, summing to 48 s.", "Our DFT code, HSE06 single point with band energies (10 atoms, 45 k-points, bands at 2 k-points): 31 s on 16 vCPUs (AMD EPYC).", "Our DFT code, r²SCAN single point with band energies (10 atoms, 6×6×6 k-mesh, bands at 4 k-points): 8 s on 4 vCPUs (AMD EPYC).", "Our DFT code, r²SCAN DFPT Γ-point phonons, permittivity and Born charges with their ground state (10 atoms, 96 k-points, further k-points of its own for the field's response): 28 s on 16 vCPUs (AMD EPYC).", "pydefect, finite-size charge corrections, 8 runs: 2 to 3 s each on 4 vCPUs (AMD EPYC), summing to 20 s.", "Its runs, timed or not, include those on the perfect crystal, and any on an element, but not those behind its hull of competing phases."]}}